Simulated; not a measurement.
{"formula": "LiCaHg", "space_group": "Cmcm", "property": "electric field gradients and quadrupole couplings", "method": {"name": "r²SCAN", "program": "dft", "known_error": "These runs use's own PAW data, which differ from the ground state's."}, "notes": ["The gradients are for atoms at rest. Vzz is the tensor's principal value of largest size. A coupling is the size of eQVzz/h, for the isotope's tabulated quadrupole moment Q (Stone, IAEA, INDC(NDS)-0833, 2021).", "Spin–orbit coupling is left out, which can move the gradients at and beside Hg. In our tests it moved some heavy elements' by next to nothing, and Bi's in Bi₂Se₃ by over half.", "We haven't compared a gradient at Hg with measurement, so the known error doesn't cover it."], "caution": "Some of these results are doubtful; see the notes after them.", "structure": {"cell": {"a": 4.488, "b": 11.057, "c": 5.965}, "sites": [["Li", "4a", 0, 0, 0], ["Ca", "4c", 0, 0.2991, 0.25], ["Hg", "4c", 0, 0.5913, 0.25]], "relaxed_in": "r²SCAN", "starting_structure": "a calculated one from the Open Quantum Materials Database"}, "values": {"sites": {"Li": {"Vzz_1e21_V_per_m2": 0.12, "asymmetry": 0.14, "isotope": "7Li", "quadrupole_coupling_size_MHz": 0.117, "highest_NQR_line_MHz": 0.059}, "Ca": {"Vzz_1e21_V_per_m2": -0.91, "asymmetry": 0.21, "isotope": "43Ca", "quadrupole_coupling_size_MHz": 0.894, "highest_NQR_line_MHz": 0.191}, "Hg": {"Vzz_1e21_V_per_m2": -2.45, "asymmetry": 0.79, "Vzz_axis": "along b", "isotope": "201Hg", "quadrupole_coupling_size_MHz": 22.9, "highest_NQR_line_MHz": 12.6}}}, "ground_state": {"method": "r²SCAN", "program": "dft", "energy_above_hull_meV_per_atom": 0, "magnetic_order": "none"}, "notes_on_the_results": {"notes": ["At Hg, a coarser mesh of k-points changes the gradient by 9%.", "At Li and Ca, a coarser mesh of k-points may change the gradient by up to a quarter, or by 0.04 × 10²¹ V/m² where it is small."]}, "run_times": {"this_property": ["r²SCAN single point with electric field gradients (6 atoms, 2,688 k-points): 66 s on 4 vCPUs (Intel Xeon).", "r²SCAN single point with electric field gradients on a coarser k-mesh as a check (6 atoms, 1,280 k-points): 45 s on 4 vCPUs (Intel Xeon).", "Together these used 7.4 vCPU-minutes."]}}